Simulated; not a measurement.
{"formula": "Tm2SiO5", "space_group": "P2_1/c", "property": "band gap", "method": {"name": "HSE06, without phonons or spin–orbit coupling", "program": "our DFT code"}, "notes": ["Real 4f levels can lie within the gap, and absorb light below it.", "Coordinates of k are in the reciprocal axes of the conventional cell.", "The remaining notes are on the crystal's structure and ground state.", "A real form can lie above another if it is made at high pressure or temperature. DFT can also misrank two forms, as r²SCAN puts rutile above anatase, and hcp Co above bcc.", "Tm is calculated as trivalent, with its 4f electrons held in the core, so their moment and levels are left out. Its PAW file is pslibrary's, regenerated with an added f projector that was set by agreement with VASP.", "Tm's empty 4f level may really lie below the conduction band, and narrow the gap."], "caution": "The crystal's structure or ground state is in some doubt; see the notes after the results.", "values": {"band_gap_eV": 6.52, "gap_type": "indirect", "valence_top_at": "zone-boundary point k = (0, 0.5, 0)", "conduction_bottom_at": "Γ", "least_direct_gap_eV": 6.79, "least_direct_gap_at": "Γ"}, "structure": {"cell": {"a": 9.001, "b": 6.679, "c": 6.599, "beta": 103.45}, "sites": [["Tm", "4e", 0.031, 0.1211, 0.2315], ["Tm", "4e", 0.3623, 0.1404, 0.0296], ["Si", "4e", 0.2985, 0.5937, 0.0128], ["O", "4e", 0.1104, 0.1201, 0.931], ["O", "4e", 0.1141, 0.6416, 0.9837], ["O", "4e", 0.2888, 0.0654, 0.3176], ["O", "4e", 0.3644, 0.0597, 0.7028], ["O", "4e", 0.3975, 0.7076, 0.5106]], "relaxed_in": "r²SCAN", "starting_structure": "a measured one from the Crystallography Open Database"}, "ground_state": {"method": "r²SCAN", "program": "our DFT code", "energy_above_hull_meV_per_atom": 16, "band_gap_eV": 5.46, "magnetic_order_without_4f_moments": "none"}, "notes_on_the_results": {"notes": ["The remaining notes are on the crystal's structure and ground state.", "The crystal lies 16 meV per atom above another structure of this formula, one built by analogy with a form of Er₂SiO₅, in space group C2/c."], "on_the_method": {"known_error": "In our tests on 19 crystals other than halides to which it gave over 6 eV, HSE06 missed the measured gap, mostly an edge of absorption, by 0.65 eV on average, and was usually too narrow."}}, "run_times": {"this_property": ["Our DFT code, HSE06 single point with band energies (32 atoms, 18 k-points, bands at 6 k-points): 4.3 min on 16 vCPUs (AMD EPYC)."]}}